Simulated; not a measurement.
{"material": "amorphous SiO₂/largely crystalline HfO₂ with an oxide layer of 75% Lu and 25% Pm", "family": "dipole layers between amorphous silica and largely crystalline hafnia", "design": {"dopant": "Pm", "codopant": "Lu", "share": 75}, "added_cations_1e14_per_cm2": {"Lu": 5.44, "Pm": 1.81}, "method": "Learned potentials made this structure. NEP89 quenched the two films, and PET-MAD relaxed them, and then, with every mass set to 25 u, melted the middle of the stack at 5000 K, held it at 3200 K for 4.5 ps, cooled it to 1400 K in 9 ps and then to 100 K, and relaxed it. r²SCAN in our DFT code at 500 eV (PAW, Γ point, dipole correction) then relaxed it for up to 12 steps, towards 0.12 eV/Å. Atoms tagged 0 stayed where the potentials put them, and those tagged 2 moved as one body. The undoped stacks' and crystalline oxides' values were calculated beforehand in our DFT code, with the same PAW files. A threshold shift is the vacuum step of a blank, which is the same stack with a layer of HfO₂, less this stack's. The learned potential is poor for open 4f shells, so it melted La in place of Pm, and only the DFT relaxation tells the two apart. There Pm is trivalent, with its 4f electrons held in the core, so their levels are left out of the gap.", "check_against_measurements": "This method missed its check: for six elements, differences between mean shifts were 0.32 V off, where 0.25 was allowed and predicting no change gives 0.44. That supports a large change's direction, and not its size. The other quantities are unchecked. No measured shift was compared for Lu. No measured shift was compared for Pm.", "limits": "There is no silicon channel, gate metal or fixed charge, and the layer was put at the interface by hand. The potentials have no explicit long-range electrostatics. PET-MAD's energies favour large dipoles more than r²SCAN's do, so it probably exaggerates differences between layers. The slab's free faces can set its gap. The melt's height is fixed by an assumed volume for each oxide, which the added thickness mostly repeats.", "note": "This is one small glass. Its step scatters from glass to glass by 0.6 to 1.2 V, depending on the layer, so only the mean of many is a prediction. A state's shares are as our DFT code divides it among the atoms, and another division would give other shares.", "caution": "Some of these results are doubtful; see the notes after them.", "zero_of_the_shifts": "The blank only adds HfO₂ to HfO₂, which should shift nothing, yet its vacuum step lies 0.26 ± 0.05 V from that of the stack with no layer, for an unknown cause. So the zero of these shifts is unsure by about that much, and those from the blank were mostly more negative than the measured ones.", "threshold_shift_of_all_cells_V": {"mean": -0.288, "standard_error": 0.068, "cells": 128, "mean_from_the_stack_with_no_layer": -0.024}, "r2SCAN": {"vacuum_step_hafnia_less_silica_eV": -2.833, "slab_gap_eV": 3.413, "highest_filled_state_shares": {"Si": 0.04, "O": 0.91, "Hf": 0.0, "Lu": 0.05, "Pm": 0.0}, "lowest_empty_state_shares": {"Si": 0.0, "O": 0.39, "Hf": 0.61, "Lu": 0.0, "Pm": 0.0}, "threshold_shift_V": 1.228, "largest_force_left_eV_per_angstrom": 0.055, "dopants": {"Lu": {"effective_coordination_number": 5.11, "oxygen_bond_angstrom": 2.191, "share_of_its_oxygens_on_Si": 0.41, "share_of_its_oxygens_on_Hf": 0.67}, "Pm": {"effective_coordination_number": 5.55, "oxygen_bond_angstrom": 2.369, "share_of_its_oxygens_on_Si": 0.33, "share_of_its_oxygens_on_Hf": 0.83}}, "Si_O_Si_bridges": 41, "oxygens_on_one_Si": 14, "O_O_bonds": 0}, "structure_from_the_learned_potentials": {"cell_angstrom": [10.5, 10.5, 29.0], "elements": "Si Si O O Si O O Si O Si Si Si O O O O Si Si O O O O Si O O O O O Si O Si O O O O O Si O Si O Si O O O O O O O O O Si O Si Si Si Si O Si O O O O O Si Si O O O O O O Si O Hf O Hf O O O O O O O O O Hf O Hf Hf O O O O O O Hf Hf O Hf Hf O O O O O O Hf Hf O Hf Hf Hf O O Hf O Hf O O Hf O Hf O O Hf Hf O Hf O O O O O O Hf O O O O Hf O Hf O O O O Lu O Lu O Pm Lu O O Lu O Lu Lu O O O Pm O O", "tags": "01100001000110100010110101011010010101101011100000010111000111101101010122212111112121121221121211112112222111212221222222221211222111221122111111111111111111111111", "positions_angstrom": [[4.136, 7.156, 6.237], [9.06, 10.084, 13.761], [7.736, 3.322, 11.325], [8.192, 3.64, 8.555], [0.783, 10.255, 5.889], [3.46, 0.611, 8.921], [5.888, 6.121, 8.456], [3.906, 9.461, 12.95], [10.328, 5.417, 7.834], [1.398, 2.364, 6.382], [1.23, 7.497, 5.808], [6.85, 9.218, 13.515], [10.452, 9.242, 13.453], [1.045, 3.868, 5.958], [3.325, 2.568, 10.48], [9.166, 0.664, 8.754], [3.33, 0.616, 7.314], [4.938, 7.411, 8.852], [5.428, 9.996, 13.394], [4.761, 0.127, 6.774], [5.519, 2.41, 12.656], [7.95, 9.4, 14.826], [5.347, 4.935, 7.433], [3.947, 1.599, 15.381], [4.253, 4.158, 8.343], [7.971, 9.973, 12.54], [7.31, 9.97, 6.99], [1.28, 6.333, 9.727], [0.214, 7.724, 12.781], [4.71, 5.647, 6.118], [8.72, 3.776, 10.088], [0.608, 2.029, 7.763], [0.932, 1.259, 5.253], [1.203, 0.893, 10.151], [3.703, 7.352, 7.796], [3.323, 0.003, 11.678], [5.804, 9.42, 7.058], [2.204, 3.105, 13.865], [8.715, 6.9, 10.508], [8.168, 1.87, 6.608], [0.002, 1.548, 9.209], [9.794, 10.191, 6.485], [9.51, 1.0, 14.377], [4.519, 7.845, 16.2], [6.671, 7.615, 13.466], [0.265, 6.257, 5.365], [1.03, 7.616, 7.437], [5.348, 8.243, 5.99], [2.071, 10.156, 6.907], [5.714, 8.797, 8.562], [7.937, 3.423, 6.982], [10.005, 2.788, 10.129], [8.584, 0.428, 7.232], [2.848, 0.97, 10.374], [4.002, 3.977, 9.979], [1.844, 6.0, 11.17], [6.418, 3.913, 6.805], [10.377, 4.962, 6.271], [2.784, 7.264, 5.38], [4.326, 7.479, 10.293], [2.845, 9.628, 14.211], [9.07, 5.306, 10.425], [9.471, 7.495, 11.815], [0.256, 6.779, 8.602], [5.026, 1.946, 16.502], [9.477, 7.549, 9.209], [2.973, 2.084, 6.684], [1.631, 7.459, 11.998], [0.846, 8.879, 5.038], [7.184, 7.196, 10.644], [8.918, 4.305, 6.027], [6.273, 3.619, 11.963], [3.566, 0.359, 23.898], [10.186, 7.357, 22.435], [6.052, 2.107, 22.135], [8.856, 5.63, 19.837], [6.049, 5.606, 22.142], [7.156, 5.899, 19.005], [4.889, 9.236, 18.342], [7.045, 2.979, 18.978], [4.834, 7.338, 20.156], [0.42, 4.627, 15.702], [0.8, 9.105, 22.142], [5.394, 3.53, 16.135], [0.798, 5.608, 22.148], [1.554, 4.994, 14.103], [8.987, 0.997, 18.134], [2.273, 2.108, 23.527], [8.877, 9.314, 19.772], [8.814, 3.856, 23.903], [8.775, 2.112, 21.939], [1.624, 2.449, 18.9], [2.688, 8.242, 18.09], [3.528, 2.114, 21.943], [7.491, 0.323, 20.258], [10.185, 3.857, 22.432], [3.378, 1.967, 19.774], [3.467, 5.397, 14.466], [0.699, 0.606, 18.256], [8.531, 1.995, 19.877], [6.05, 9.106, 22.139], [2.18, 7.372, 20.257], [1.938, 5.372, 18.597], [3.526, 9.105, 21.946], [3.564, 3.856, 23.901], [8.772, 5.606, 21.946], [2.272, 5.606, 23.531], [3.472, 9.042, 19.814], [9.707, 3.803, 20.079], [0.963, 7.298, 18.597], [2.271, 9.105, 23.53], [2.587, 8.572, 16.119], [8.814, 0.359, 23.893], [8.813, 7.357, 23.905], [7.52, 9.105, 23.527], [9.782, 7.384, 20.267], [10.188, 0.357, 22.426], [6.373, 3.856, 23.952], [3.523, 5.606, 21.945], [7.522, 2.108, 23.523], [3.563, 7.356, 23.9], [4.938, 0.357, 22.428], [6.375, 0.359, 23.953], [1.123, 3.855, 23.959], [6.543, 4.439, 17.616], [7.52, 5.605, 23.53], [10.434, 9.13, 18.465], [5.788, 7.45, 18.014], [1.125, 0.358, 23.953], [1.123, 7.359, 23.962], [6.372, 7.357, 23.955], [2.261, 0.138, 19.54], [7.422, 8.696, 18.528], [4.685, 0.399, 20.327], [4.935, 3.856, 22.427], [8.774, 9.103, 21.944], [4.207, 3.82, 20.245], [1.014, 7.4, 16.44], [0.8, 2.109, 22.139], [4.935, 7.355, 22.429], [0.149, 6.677, 14.015], [3.538, 5.695, 19.758], [10.094, 0.496, 20.3], [4.79, 5.619, 18.143], [0.283, 2.001, 16.689], [4.164, 7.854, 12.911], [8.609, 1.866, 16.219], [1.764, 10.318, 16.673], [4.323, 3.334, 14.099], [6.737, 6.287, 16.422], [1.515, 1.123, 14.713], [5.527, 6.628, 11.683], [6.467, 1.172, 16.569], [5.485, 4.219, 10.636], [6.165, 0.3, 18.622], [1.099, 4.981, 12.158], [0.567, 3.956, 17.748], [5.267, 6.57, 14.752], [9.902, 5.876, 18.122], [3.24, 5.182, 10.823], [8.3, 3.948, 16.672], [9.261, 6.297, 15.868], [4.482, 1.813, 18.042], [6.008, 4.863, 13.077]]}, "structure_after_r2SCAN": {"cell_angstrom": [10.5, 10.5, 29.0], "elements": "Si Si O O Si O O Si O Si Si Si O O O O Si Si O O O O Si O O O O O Si O Si O O O O O Si O Si O Si O O O O O O O O O Si O Si Si Si Si O Si O O O O O Si Si O O O O O O Si O Hf O Hf O O O O O O O O O Hf O Hf Hf O O O O O O Hf Hf O Hf Hf O O O O O O Hf Hf O Hf Hf Hf O O Hf O Hf O O Hf O Hf O O Hf Hf O Hf O O O O O O Hf O O O O Hf O Hf O O O O Lu O Lu O Pm Lu O O Lu O Lu Lu O O O Pm O O", "tags": "01100001000110100010110101011010010101101011100000010111000111101101010122212111112121121221121211112112222111212221222222221211222111221122111111111111111111111111", "positions_angstrom": [[4.136, 7.156, 6.237], [9.167, 10.085, 13.657], [7.793, 3.346, 11.324], [8.192, 3.64, 8.555], [0.783, 10.255, 5.889], [3.46, 0.611, 8.921], [5.888, 6.121, 8.456], [3.979, 9.475, 12.896], [10.328, 5.417, 7.834], [1.398, 2.364, 6.382], [1.23, 7.497, 5.808], [6.946, 9.238, 13.413], [10.538, 9.2, 13.407], [1.045, 3.868, 5.958], [3.308, 2.562, 10.485], [9.166, 0.664, 8.754], [3.33, 0.616, 7.314], [4.938, 7.411, 8.852], [5.516, 10.005, 13.288], [4.761, 0.127, 6.774], [5.595, 2.38, 12.648], [8.026, 9.473, 14.732], [5.347, 4.935, 7.433], [4.004, 1.612, 15.292], [4.253, 4.158, 8.343], [8.079, 9.975, 12.434], [7.31, 9.97, 6.99], [1.298, 6.346, 9.716], [0.237, 7.681, 12.734], [4.71, 5.647, 6.118], [8.759, 3.791, 10.066], [0.608, 2.029, 7.763], [0.932, 1.259, 5.253], [1.198, 0.867, 10.14], [3.703, 7.352, 7.796], [3.349, -0.001, 11.647], [5.804, 9.42, 7.058], [2.213, 3.086, 13.842], [8.731, 6.918, 10.46], [8.168, 1.87, 6.608], [0.003, 1.54, 9.199], [9.794, 10.191, 6.485], [9.683, 0.994, 14.249], [4.598, 7.844, 16.097], [6.766, 7.634, 13.391], [0.265, 6.257, 5.365], [1.03, 7.616, 7.437], [5.348, 8.243, 5.99], [2.071, 10.156, 6.907], [5.714, 8.797, 8.562], [7.937, 3.423, 6.982], [10.038, 2.798, 10.115], [8.584, 0.428, 7.232], [2.84, 0.964, 10.358], [4.013, 3.949, 9.966], [1.872, 5.965, 11.136], [6.418, 3.913, 6.805], [10.377, 4.962, 6.271], [2.784, 7.264, 5.38], [4.32, 7.486, 10.291], [2.92, 9.678, 14.152], [9.095, 5.327, 10.393], [9.514, 7.523, 11.741], [0.256, 6.779, 8.602], [5.117, 1.972, 16.375], [9.476, 7.571, 9.164], [2.973, 2.084, 6.684], [1.688, 7.388, 12.028], [0.846, 8.879, 5.038], [7.199, 7.215, 10.592], [8.918, 4.305, 6.027], [6.312, 3.591, 11.923], [3.663, 0.389, 23.746], [10.283, 7.386, 22.282], [6.149, 2.137, 21.982], [8.932, 5.653, 19.691], [6.146, 5.636, 21.989], [7.241, 5.942, 18.869], [4.976, 9.265, 18.191], [7.176, 3.064, 18.845], [4.934, 7.368, 20.015], [0.469, 4.628, 15.637], [0.897, 9.135, 21.99], [5.444, 3.567, 16.027], [0.895, 5.637, 21.995], [1.576, 4.973, 14.021], [9.093, 1.061, 17.982], [2.37, 2.137, 23.374], [8.973, 9.344, 19.624], [8.911, 3.885, 23.75], [8.872, 2.142, 21.786], [1.734, 2.466, 18.779], [2.778, 8.248, 17.961], [3.625, 2.144, 21.79], [7.601, 0.368, 20.11], [10.282, 3.886, 22.279], [3.489, 1.987, 19.63], [3.481, 5.415, 14.376], [0.813, 0.626, 18.118], [8.639, 2.034, 19.723], [6.147, 9.136, 21.987], [2.271, 7.394, 20.124], [2.032, 5.394, 18.455], [3.623, 9.134, 21.793], [3.661, 3.886, 23.748], [8.869, 5.636, 21.794], [2.369, 5.635, 23.379], [3.566, 9.066, 19.661], [9.826, 3.837, 19.93], [1.049, 7.318, 18.458], [2.368, 9.135, 23.377], [2.665, 8.566, 15.994], [8.911, 0.389, 23.74], [8.91, 7.386, 23.752], [7.618, 9.135, 23.375], [9.866, 7.403, 20.124], [10.286, 0.387, 22.273], [6.47, 3.885, 23.8], [3.62, 5.636, 21.792], [7.62, 2.137, 23.37], [3.66, 7.386, 23.747], [5.035, 0.387, 22.276], [6.472, 0.388, 23.8], [1.22, 3.885, 23.806], [6.631, 4.48, 17.461], [7.618, 5.635, 23.377], [10.527, 9.161, 18.336], [5.887, 7.486, 17.865], [1.222, 0.387, 23.8], [1.22, 7.388, 23.81], [6.47, 7.387, 23.802], [2.368, 0.161, 19.409], [7.518, 8.741, 18.386], [4.794, 0.42, 20.184], [5.032, 3.886, 22.275], [8.872, 9.132, 21.792], [4.31, 3.852, 20.1], [1.07, 7.42, 16.321], [0.898, 2.138, 21.987], [5.032, 7.384, 22.276], [0.098, 6.613, 13.94], [3.638, 5.724, 19.599], [10.194, 0.524, 20.152], [4.884, 5.652, 17.989], [0.412, 2.01, 16.539], [4.228, 7.862, 12.917], [8.731, 1.906, 16.042], [1.862, 10.313, 16.568], [4.335, 3.359, 14.008], [6.865, 6.32, 16.295], [1.608, 1.104, 14.665], [5.562, 6.624, 11.628], [6.573, 1.227, 16.428], [5.51, 4.144, 10.595], [6.276, 0.308, 18.47], [1.104, 4.924, 12.084], [0.659, 3.968, 17.659], [5.33, 6.576, 14.641], [9.981, 5.893, 17.993], [3.283, 5.17, 10.805], [8.376, 3.989, 16.486], [9.34, 6.224, 15.789], [4.593, 1.828, 17.918], [6.011, 4.852, 13.014]]}, "notes_on_the_results": {"known_limit": "Where our DFT code holds a lanthanide's 4f shell in the core, it uses pslibrary's PAW files with an added f projector. That projector was set by agreement with VASP, so a repeat in VASP isn't wholly independent. "}, "run_times": ["melt and quench of 2 cells with the learned potential PET-MAD, 64 runs (164 atoms): 2,552 to 5,030 s each on 4 vCPUs (AMD EPYC, Intel Xeon).", "r²SCAN relaxation in our DFT code, 128 runs (164 atoms): 147 to 1,136 s each on 16 vCPUs (AMD EPYC, Intel Xeon).", "HSE06 single point in our DFT code, 4 runs (164 atoms): 464 to 1,301 s each on 16 vCPUs (AMD EPYC, Intel Xeon)."]}